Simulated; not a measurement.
{"formula": "LaSc2Au4Zn", "space_group": "R-3m", "property": "orbital make-up of the electronic states", "method": {"name": "r²SCAN, with Löwdin's projections of the states", "program": "our DFT code", "known_error": "In our tests on 61 crystals, our DFT code and VASP agreed within 0.05 eV on a centre and 1 point on a share nine times in ten, but another choice of orbitals often changes a share by 10 to 60% of itself, and typically moves a centre by 0.1 eV, or by 0.3 for an early metal's d and 0.7 for a metal's p."}, "notes": ["Our DFT code projects the states on free atoms' orbitals, made orthogonal by Löwdin's method, and our own script averages over energy, so counts and shares are approximate.", "A shell's centre is the mean energy of the middle 80% of its filled states, over all its element's atoms, and its marks are the means around their 10% and 90% points. Its count includes its share of the bonds, so a formally empty shell has one too.", "In our tests against measurement (in arXiv:1505.05245 and arXiv:2007.11150), r²SCAN put the d states of Zn and Cd 1.6 to 3.2 eV too high.", "Energies are from the Fermi level, and states are counted down to −12 eV, or −17 for La 5d, Sc 3d and Zn 3d. A shell may have gaps between its marks, so its centre is a mean and needn't be a level. Weight in a distant band can pull a mark far out, and the centre too.", "Densities of states are of both spins, and are converged to about 5%, except beside narrow peaks and in dips. Those at the Fermi level are averaged over about 0.1 eV, so beside a steep edge they take in its tail.", "The rest of the states lies in shells that aren't named, such as most elements' outer s, or in no orbital, as between the atoms. Most metals' empty p shells aren't projected on, so their neighbours' counts and shares take in part of that weight.", "The d shells of La and Sc are wide enough to take in part of the neighbours' states, so their weight in the filled states and at the Fermi level can be too high.", "The f shell of La is empty in the free atom, so its count is mixed in from other states, and its weight in the filled states and at the Fermi level depends much on the projection.", "These states are calculated without spin–orbit coupling, which would split Au 5d."], "structure": {"cell": {"a": 4.687, "c": 26.665}, "sites": [["La", "3a", 0, 0, 0], ["Sc", "6c", 0, 0, 0.2305], ["Au", "6c", 0, 0, 0.1225], ["Au", "6c", 0, 0, 0.4002], ["Zn", "3b", 0, 0, 0.5]], "relaxed_in": "r²SCAN", "starting_structure": "a calculated one from the Alexandria database"}, "values": {"filled_shells": {"La 5d": {"electrons_per_atom": 2.2, "centre_eV": -2.22, "lower_mark_eV": -5.8, "upper_mark_eV": -0.2}, "La 4f": {"electrons_per_atom": 0.2, "centre_eV": -2.21, "lower_mark_eV": -5.5, "upper_mark_eV": -0.2}, "Sc 3d": {"electrons_per_atom": 1.9, "centre_eV": -2.46, "lower_mark_eV": -6.1, "upper_mark_eV": -0.2}, "Au 5d": {"electrons_per_atom": 9.6, "centre_eV": -5.12, "lower_mark_eV": -6.1, "upper_mark_eV": -4.1}, "Zn 3d": {"electrons_per_atom": 10.0, "centre_eV": -7.54, "lower_mark_eV": -7.7, "upper_mark_eV": -6.7}}, "states_at_the_fermi_level_per_eV_per_atom": 0.58, "mean_states_per_eV_per_atom_in_ranges_from_the_fermi_level": {"−1.5 to 0 eV": 0.45, "−0.3 to 0 eV": 0.54, "0 to 0.3 eV": 0.52, "0 to 1.5 eV": 0.73}, "shares_at_the_fermi_level_percent": {"Sc 3d": 43, "La 5d": 18, "Au 5d": 5, "La 4f": 2, "the rest": 32}, "states_at_the_fermi_level_per_eV_per_atom_of_its_element": {"La 5d": 0.82, "La 4f": 0.11, "Sc 3d": 1.0, "Au 5d": 0.061, "Zn 3d": 0.007}}, "ground_state": {"method": "r²SCAN", "program": "our DFT code", "energy_above_hull_meV_per_atom": 85, "magnetic_order": "none"}, "notes_on_the_results": {"notes": ["Within 1.5 eV of the Fermi level the density of states, per eV and atom and averaged over about 0.1 eV, is highest (0.95) at +1.10 eV. It stays above half of that from +0.23 to +1.48 eV. Within 1.5 eV of the Fermi level it is lowest (0.23) at −1.20 eV."]}, "run_times": {"this_property": ["Our DFT code, r²SCAN single point with density of states (8 atoms, 9×9×9 k-mesh, 16×16×16 k-mesh for the density of states): 40 s on 16 vCPUs (Intel Xeon)."]}}